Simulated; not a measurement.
{"formula": "Li2In2SiS6", "space_group": "Cc", "property": "lattice thermal conductivity", "of": {"temperature_K": 300}, "method": {"name": "the phonons' Boltzmann equation with three-phonon, four-phonon and isotope scattering, and wave-like tunnelling between branches, on forces from r²SCAN", "program": "The DFT code, phono3py 4.13 and FourPhonon 1.3, with our own scripts for the force constants", "known_error": "In our test of r²SCAN near 300 K on 44 crystals that are bonded in three dimensions, it lay typically 13% above single crystals' measured values and 50% above polycrystals', and one in ten was off by a factor of 2."}, "notes": ["The conductivity is a mean over directions, for the perfect lattice as it is at 0 K, whether or not that survives to this temperature.", "The force constants were fitted to the forces in 142 randomly displaced supercells, with Born charges found by perturbation theory with r²SCAN.", "The strongest bonds set the cubic forces' share, which says little of a loosely held atom.", "The carriers' medians are weighted by the heat that each mode carries, and that of the free path needn't be the product of the other two. These medians follow whichever modes still carry the heat, so more scattering can raise them.", "Branches are counted from the lowest at each wavevector.", "The phonons' mesh has 350 wavevectors, and a listed mode's share of the heat is that of all its equivalent wavevectors together. The modes nearest Γ also stand for the longer waves that the mesh misses, so their shares, and those of the lowest frequencies, depend on the mesh.", "Tunnelling between branches is in the conductivity, and is left out of the shares of the heat and of the medians.", "An element's sites are numbered in the order in which the structure lists them.", "Wavevectors q are in the reciprocal axes of the conventional cell.", "The remaining notes are on the crystal's structure and ground state.", "The gap in r²SCAN is typically 20 to 30% too narrow, by our tests."], "structure": {"cell": {"a": 12.17, "b": 7.077, "c": 12.15, "beta": 110.04}, "sites": [["Li", "4a", 0, 0.101, 0], ["Li", "4a", 0.2082, 0.2937, 0.6599], ["In", "4a", 0.0218, 0.4022, 0.3093], ["In", "4a", 0.344, 0.0694, 0.0046], ["Si", "4a", 0.2741, 0.2322, 0.2483], ["S", "4a", 0.0159, 0.2545, 0.4916], ["S", "4a", 0.2007, 0.2563, 0.0638], ["S", "4a", 0.2065, 0.0142, 0.7998], ["S", "4a", 0.2259, 0.4768, 0.3226], ["S", "4a", 0.3953, 0.2293, 0.6189], ["S", "4a", 0.4587, 0.2428, 0.3046]], "relaxed_in": "r²SCAN", "starting_structure": "a measured one from the Crystallography Open Database"}, "values": {"conductivity_W_per_m_K": 2.1, "conductivity_by_axis_W_per_m_K": {"a": 2.4, "b": 1.6, "c": 2.5}, "principal_conductivities_W_per_m_K": [1.6, 2.1, 2.7], "isotopically_pure_conductivity_W_per_m_K": 2.1, "conductivity_in_100_nm_grains_W_per_m_K": 1.3, "conductivity_by_axis_within_one_100_nm_grain_W_per_m_K": {"a": 1.4, "b": 1.0, "c": 1.5}, "frequency_below_which_heat_is_carried_in_100_nm_grains_cm-1": {"50%": 39, "90%": 92}, "percent_of_heat_by_the_lowest_three_branches_in_100_nm_grains": 68, "lattice_thermal_diffusivity_mm2_per_s": 1.3, "isochoric_heat_capacity_MJ_per_m3_K": 1.62, "heat_carriers": {"median_free_path_nm": 64, "median_speed_km_per_s": 2.2, "median_lifetime_ps": 23, "percent_of_heat_capacity_that_carries_half_the_heat": 0.4}, "frequency_below_which_heat_is_carried_cm-1": {"50%": 31, "90%": 67}, "percent_of_heat_by_frequency_cm-1": {"0 to 20": 21, "20 to 40": 47, "40 to 60": 21, "60 to 80": 3, "80 to 100": 3, "100 to 120": 1, "over 120": 4}, "percent_of_heat_by_branch": {"1": 26, "2": 32, "3": 21, "4": 3, "5": 6, "6": 1, "7 to 66": 11}, "modes_that_carry_the_most_heat": [{"branch": 2, "at": "q = (1/5, 0, 0)", "equivalent_wavevectors": 2, "frequency_cm-1": 15, "speed_km_per_s": 2.5, "lifetime_ps": 140, "percent_of_heat": 3.7}, {"branch": 3, "at": "q = (1/5, 0, −1/5)", "equivalent_wavevectors": 2, "frequency_cm-1": 31, "speed_km_per_s": 4.3, "lifetime_ps": 42, "percent_of_heat": 3.3}, {"branch": 3, "at": "q = (0, 0, 1/5)", "equivalent_wavevectors": 2, "frequency_cm-1": 26, "speed_km_per_s": 4.3, "lifetime_ps": 39, "percent_of_heat": 2.9}, {"branch": 2, "at": "q = (0, 0, 1/5)", "equivalent_wavevectors": 2, "frequency_cm-1": 14, "speed_km_per_s": 2.5, "lifetime_ps": 120, "percent_of_heat": 2.9}, {"branch": 1, "at": "q = (1/5, 0, 0)", "equivalent_wavevectors": 2, "frequency_cm-1": 14, "speed_km_per_s": 2.3, "lifetime_ps": 130, "percent_of_heat": 2.8}, {"branch": 1, "at": "q = (0, 1/7, 0)", "equivalent_wavevectors": 2, "frequency_cm-1": 15, "speed_km_per_s": 2.2, "lifetime_ps": 110, "percent_of_heat": 2.7}, {"branch": 2, "at": "q = (0, 1/7, 1/5)", "equivalent_wavevectors": 4, "frequency_cm-1": 22, "speed_km_per_s": 2.3, "lifetime_ps": 63, "percent_of_heat": 2.7}, {"branch": 2, "at": "q = (0, 1/7, 0)", "equivalent_wavevectors": 2, "frequency_cm-1": 18, "speed_km_per_s": 2.5, "lifetime_ps": 72, "percent_of_heat": 2.4}], "heat_capacity_weighted_anharmonic_linewidth_percent_of_frequency": 2.4, "cubic_forces_at_classical_thermal_displacements_percent_of_harmonic": 18, "four_phonon_percent_of_heat_carrying_phonons_scattering": 10, "tunnelling_percent_of_conductivity": 8}, "ground_state": {"method": "r²SCAN", "program": "dft", "energy_above_hull_meV_per_atom": 0, "magnetic_order": "none"}, "notes_on_the_results": {"notes": ["The direction of the lowest principal value lies along b.", "The conductivity would be 11% higher without four-phonon scattering, and unchanged in the relaxation-time approximation.", "Our own correction for the longest sound waves, which phono3py's mesh samples poorly, gives 17% of the conductivity.", "The grains' walls are taken to scatter every phonon. The conductivity in grains includes 0.16 W/(m K) of tunnelling, which was calculated again with the walls' scattering added to the modes' widths. The values by axis within one grain include tunnelling.", "Tunnelling isn't calculated again for the mean values without four-phonon scattering and with one isotope of each element, but is held at 0.16 W/(m K).", "By the fitted force constants, the lowest optical mode at Γ is 50 cm⁻¹, with 60% of its kinetic energy on In (41% on In2 and 20% on In1) and 34% on S (11% on S2); and the lowest mode of the waves that double the cell, at q = (0, 0, 1/2), is 32 cm⁻¹, with 54% of its kinetic energy on In (28% on In2 and 26% on In1) and 39% on S. Under 40 cm⁻¹ the fit can be off by tens of cm⁻¹, and can hide a weak instability. A mode can be low because its atoms are heavy, so these shares needn't show which atom is held most loosely.", "A separate calculation of its harmonic spectrum, by frozen waves, found no imaginary mode at its own wavevectors."]}, "run_times": {"this_property": ["Drawing of randomly displaced supercells: 3 s on 4 vCPUs (AMD EPYC).", "r²SCAN single point, 146 runs: from 6 s (66 atoms, 6 k-points) to 52 s (110 atoms, 6 k-points) on 16 vCPUs, summing to 49 min.", "r²SCAN DFPT permittivity and Born charges with their ground state (22 atoms, 32 k-points, further k-points of its own for the field's response): 53 s on 16 vCPUs (AMD EPYC).", "phono3py and FourPhonon, phonon Boltzmann transport with three-phonon scattering and randomly sampled four-phonon processes, after a fit of force constants to given forces (22 atoms, 350 three-phonon q-points): 15 min on 16 vCPUs (AMD EPYC).", "Together these used 17 vCPU-hours."]}}